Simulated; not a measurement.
{"material": "an amorphous solid of 81.5% SiO₂, 18.5% Na₂O by moles", "nominal_atomic_percent": {"Na": 12.33, "O": 60.5, "Si": 27.17}, "how_its_cells_were_made": "The learned potential PET-MAD-S 1.6 cooled 6 melts of about 98 atoms (starting temperature 3900 to 4300 K) at 86 to 95 K/ps, with its pressure corrected to DFT's, to 45% of their starting temperature, and then to 300 K in a few ps. VASP, in r²SCAN+rVV10 without spin, then relaxed each glass's atoms and volume at 0 K. Springs kept the hot anions from pairing. So fast a quench leaves more disorder than a real glass has, and the composition may really crystallise or unmix.", "cell": "Number 2 of 6. One cell's values scatter about the glass's.", "atoms_in_the_cell": {"Na": 12, "O": 60, "Si": 27}, "structure": {"method": "A learned potential's quench, last relaxed in r²SCAN+rVV10 by our DFT code.", "cubic_cell_side_angstrom": 11.349, "positions_angstrom": {"Na": [[4.18, 7.39, 10.35], [0.73, 9.35, 6.66], [2.78, 11.16, 9.0], [3.2, 2.89, 4.0], [6.85, 0.21, 1.18], [3.06, 10.85, 3.2], [10.84, 1.32, 3.5], [4.93, 5.47, 6.69], [5.96, 5.09, 1.01], [5.74, 2.38, 2.51], [5.92, 2.1, 10.27], [1.37, 9.23, 0.18]], "O": [[3.38, 9.62, 10.6], [4.15, 3.64, 10.75], [6.79, 11.28, 5.25], [1.98, 7.29, 6.86], [8.84, 8.61, 3.47], [1.65, 6.79, 9.49], [8.94, 0.87, 0.37], [4.83, 2.81, 8.43], [5.66, 8.34, 3.52], [9.45, 5.47, 1.02], [5.48, 7.32, 0.99], [2.71, 0.22, 0.89], [9.27, 11.11, 4.46], [6.34, 8.24, 6.15], [9.43, 2.91, 10.37], [4.63, 0.95, 3.96], [9.59, 9.29, 8.92], [0.01, 4.73, 2.84], [5.13, 0.3, 11.15], [0.12, 0.95, 1.13], [2.32, 3.24, 8.9], [7.21, 2.95, 0.57], [0.23, 6.82, 0.27], [4.05, 5.41, 8.75], [4.57, 9.82, 1.65], [10.62, 5.87, 5.08], [11.11, 2.73, 8.37], [1.87, 5.88, 4.58], [9.79, 0.56, 9.0], [0.42, 4.58, 10.16], [8.05, 6.58, 5.25], [9.69, 3.0, 1.69], [9.67, 10.37, 1.86], [8.81, 4.33, 6.2], [6.45, 3.09, 6.41], [4.79, 0.95, 6.61], [3.93, 3.53, 6.02], [0.67, 10.45, 8.5], [11.11, 9.37, 4.63], [7.59, 1.24, 3.01], [10.8, 10.4, 10.86], [8.92, 9.0, 6.01], [2.46, 5.36, 0.34], [2.0, 2.76, 0.74], [0.26, 7.31, 3.09], [8.44, 2.52, 8.01], [4.14, 7.25, 5.37], [8.59, 1.91, 5.4], [9.5, 6.78, 10.0], [0.85, 5.02, 7.64], [8.26, 7.3, 7.8], [1.2, 9.71, 2.33], [10.96, 7.36, 7.87], [1.72, 1.46, 3.09], [7.14, 9.36, 1.62], [2.07, 8.52, 4.56], [4.11, 3.93, 2.0], [4.53, 9.96, 5.32], [9.29, 8.03, 0.9], [8.83, 4.77, 3.52]], "Si": [[8.69, 9.09, 1.93], [7.95, 0.75, 4.44], [1.23, 5.84, 10.78], [4.91, 2.59, 6.79], [4.0, 10.67, 0.3], [3.19, 3.88, 0.73], [8.72, 2.5, 0.44], [9.5, 9.54, 4.62], [7.88, 7.79, 6.3], [1.7, 1.35, 1.51], [0.38, 5.92, 3.89], [8.04, 2.94, 6.51], [2.53, 7.18, 5.33], [1.04, 6.58, 7.98], [0.84, 3.84, 8.76], [5.65, 8.61, 1.87], [9.7, 2.17, 8.96], [9.57, 7.7, 8.67], [10.26, 11.34, 0.71], [10.63, 10.53, 9.23], [9.84, 4.49, 2.26], [5.17, 0.17, 5.21], [5.19, 8.51, 5.03], [9.08, 5.37, 5.01], [9.95, 6.76, 0.21], [0.82, 8.79, 3.51], [3.83, 3.91, 9.15]]}}, "density": {"method": "The volume that VASP's r²SCAN+rVV10 gave after the learned potential's quench.", "known_error": "It was 4% from the measured density (root mean square) in 45 oxide glasses and dense films.", "g_per_cm3": 2.27}, "thermal_conductivity": {"method": "Calculated by the harmonic theory of Allen and Feldman, in r²SCAN+rVV10 without spin, by our plane-wave PAW DFT code. That relaxed the cell's atoms again at its volume, to 0.003 eV/Å, and found its force constants by perturbation theory, at 500 eV and Γ. They were interpolated to 4×4×4 wavevectors, with the long-ranged forces of the Born charges. A mode's diffusivity sums its couplings to the others by the heat flux, and we gave that sum's delta function a Gaussian's standard deviation of 1.3 meV, which is four spacings of the lower half of the modes. The modes have Bose–Einstein statistics, and the structure is frozen at every temperature. Anharmonicity, the long free paths of sound waves, any electrons' heat and a film's interfaces are left out.", "known_error": "It usually reads low, and it failed its check on films. For about 55 bulk oxide glasses at room temperature, it gave a median 0.8 of the measured value, and 0.65 to 1.1 for eight in ten. About a quarter of those were measured as diffusivities, which we multiplied by our own heat capacities. For 19 oxide and nitride films the median was 0.8 too, but that range was 0.5 to 1.6, and it predicted the changes between one laboratory's films no better than assuming none. In–Zn and In–Ga–Zn oxides read 0.45 to 0.75, and no oxide of Hf or Zr could be checked. Other temperatures are nearly unchecked, and the cold values can be much lower still, as Si₃N₄'s was at 100 K.", "at_300_k_w_per_m_k": 0.816, "along_x_y_and_z_at_300_k_w_per_m_k": [0.816, 0.839, 0.793], "by_temperature_w_per_m_k": {"100 K": 0.429, "150 K": 0.585, "200 K": 0.689, "250 K": 0.763, "300 K": 0.816, "400 K": 0.889, "500 K": 0.934, "600 K": 0.964}}, "dielectric_response": {"method": "Perturbation theory in r²SCAN+rVV10 by our DFT code, on a shifted 2×2×2 mesh, with the ions' part from the harmonic modes at Γ. One soft mode can dominate that part in a cell.", "known_error": "These weren't themselves checked against measurements. In 356 oxide cells both constants were a median 2% above those of a method in VASP, whose static constant erred by about 25% against measured oxides. That one was 1.6 to 1.8 times too high for five of nine films with much La or Zr, and only 0.4 to 0.6 of the four highest measured constants, those of Nb₂O₅, SrTa₂O₆, LaLuO₃ and a bismuth borate.", "electronic_dielectric_constant": 2.16, "static_dielectric_constant": 5.08, "mean_born_charges_e": {"Na": 1.05, "O": -1.59, "Si": 3.06}}, "run_times": ["r²SCAN+rVV10 relaxation, perturbation theory with a field and Allen–Feldman sums in our DFT code (99 atoms): 485 s on 16 vCPUs (AMD EPYC)."]}